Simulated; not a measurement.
{"formula": "Li2CeMnCl8", "space_group": "P2/m", "property": "one free layer's structure and bands, and the energy to peel it off the crystal", "method": {"name": "r²SCAN+U+rVV10 (U = 1.7 eV on Mn), with HSE06 for the gap that is marked so", "program": "dft", "known_error": "Layers with moments or a Hubbard U are all but untested against measurement, and in our tests of r²SCAN+rVV10 on others its exfoliation energies lay within the wide scatter of measurements for three crystals and 35% under the one measurement for a fourth, the gaps of 11 monolayers were on average a fifth narrower than tunnelling spectra give on a substrate (which itself narrows them), and the ionisation energies of three dichalcogenides were within 0.15 eV of the usual values on a substrate, so that with the narrow gaps their affinities came out 0.4 to 0.6 eV too large, while wide-gap BN's ionisation energy was 1.5 eV too small. Those tests were all without HSE06."}, "notes": ["X lies along the layer's a, and Y along its b.", "The layer's gap and levels depend on the Hubbard U, and on the program: in our tests on three such layers, two programs' gaps differed by 0.03 to 0.5 eV.", "The layer's values leave out spin–orbit coupling.", "The free layer keeps the order of spins that it has within the crystal, and no other was tried.", "The shortest contact between the crystal's layers is Cl–Cl.", "The layer was relaxed with about 14 Å of vacuum between its images, keeping its symmetry, and wasn't tested for distortions or unstable vibrations. Its cell is converged to about 0.3% by its stress, with any steps made between relaxations in fixed cells.", "The space group and the ground state are the bulk crystal's, as are the sizes of the errors in the later notes, though their warnings about the method hold for the layer too.", "The remaining notes are on the crystal's structure and ground state.", "In our tests on five chlorides and bromides, the gap in r²SCAN with a U was up to 1.5 eV too narrow.", "r²SCAN+U+rVV10 can choose the wrong magnetic order, or give one to a crystal that really has none."], "caution": "Some of these results are doubtful; see the notes after them.", "structure": {"free_layer": {"layer_group_in_its_standard_setting": "p2/m11", "cell": {"a": 6.403, "b": 7.662, "gamma": 90.0}, "columns": ["element", "x", "y", "height_Å", "moment_within_its_sphere_μB"], "atoms": [["Li", 0.0, 0.2167, 0.0, 0.0], ["Li", 0.0, 0.7833, 0.0, 0.0], ["Ce", 0.5, 0.5, 0.0, 0.09], ["Mn", 0.5, 0.0, 0.0, 4.39], ["Cl", 0.6672, 0.2458, -1.464, 0.02], ["Cl", 0.6672, 0.7542, -1.464, 0.02], ["Cl", 0.1602, 0.5, -1.394, 0.0], ["Cl", 0.1843, 0.0, -1.316, 0.02], ["Cl", 0.8157, 0.0, 1.316, 0.02], ["Cl", 0.8398, 0.5, 1.394, 0.0], ["Cl", 0.3328, 0.2458, 1.464, 0.02], ["Cl", 0.3328, 0.7542, 1.464, 0.02]], "relaxed_in": "r²SCAN+U+rVV10 (U = 1.7 eV on Mn)"}, "bulk_crystal": {"cell": {"a": 6.404, "b": 7.679, "c": 6.127, "beta": 108.66}, "sites": [["Li", "2i", 0, 0.2837, 0], ["Ce", "1d", 0.5, 0, 0], ["Mn", "1e", 0.5, 0.5, 0], ["Cl", "2m", 0.232, 0, 0.2392], ["Cl", "2n", 0.2531, 0.5, 0.2267], ["Cl", "4o", 0.2557, 0.2545, 0.7502]], "relaxed_in": "r²SCAN+U+rVV10 (U = 1.7 eV on Mn)", "starting_structure": "a calculated one from the Alexandria database"}}, "values": {"exfoliation_energy_meV_per_Å2": 11.2, "exfoliation_energy_meV_per_atom": 46, "exfoliation_energy_from_a_better_stacking_meV_per_Å2": 11.5, "layer_band_gap_eV": 0.42, "layer_gap_is_direct": null, "layer_least_direct_gap_within_one_spin_eV": 0.42, "layer_least_direct_gap_at": "Y", "layer_band_gap_hse06_eV": 1.56, "layer_ionisation_energy_eV": 7.17, "layer_electron_affinity_eV": 6.75, "layer_magnetic_order": "ferromagnetic", "layer_net_moment_μB_per_formula_unit": 5.0, "layer_thickness_between_outermost_nuclei_Å": 2.93, "layer_strain_when_freed_percent": {"least": -0.2, "greatest": 0.0}, "layer_spacing_in_the_crystal_Å": 5.8, "shortest_contact_between_layers_Å": 3.65}, "ground_state": {"method": "r²SCAN+U+rVV10", "program": "dft", "energy_above_hull_meV_per_atom": 42, "magnetic_order": "ferromagnetic", "kind_of_order_is_decided_in_this_method": false}, "notes_on_the_results": {"notes": ["By an estimate from runs of rigid layers, the crystal would gain 0.3 meV/Å² by sliding its layers to another stacking.", "The layer's gap comes out indirect, with its valence top at Y and its conduction bottom at Γ, but by under 0.1 eV, too little for the method to settle.", "In HSE06, by the DFT code, at the same positions and without spin–orbit coupling, the layer's gap is 1.56 eV. The crystal's gap in HSE06 is 1.52 eV.", "Its electrons with a Hubbard U keep the orbitals that they fill in the crystal.", "The remaining notes are on the crystal's structure and ground state.", "The magnetic order is undecided, since the lowest states are too close to rank with confidence."]}, "run_times": {"this_property": ["r²SCAN+U+rVV10 single point, 9 runs (12 atoms, spin-polarised): from 28 s (140 k-points) to 65 s (20 k-points, cell with vacuum) on 16 vCPUs, summing to 6.5 min.", "r²SCAN+U+rVV10 relaxation in a fixed cell, 4 runs (12 atoms, 20 k-points, spin-polarised, cell with vacuum): from 1.8 min (3 steps) to 3.2 min (4 steps) on 16 vCPUs, summing to 10 min.", "r²SCAN+U+rVV10 single point with band energies, 2 runs (12 atoms, 20 k-points, spin-polarised, cell with vacuum): 82 s (bands at 31 k-points) and 1.9 min (bands at 81 k-points) on 16 vCPUs (Intel Xeon).", "HSE06 single point with band energies (12 atoms, 12 k-points, bands at 3 k-points, spin-polarised, cell with vacuum): 5.5 min on 32 vCPUs (Intel Xeon).", "HSE06 single point with band energies (12 atoms, 36 k-points, bands at 7 k-points, spin-polarised): 4.9 min on 16 vCPUs (Intel Xeon).", "Together these used 9.6 vCPU-hours."]}}